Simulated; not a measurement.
{"formula": "V4GaC2", "space_group": "Cmcm", "property": "magnetic ground state among collinear orders", "method": {"name": "r²SCAN", "program": "dft", "known_error": "On metals of V to Ni other than oxides and halides in our tests, it told rightly whether a magnet has a net moment or is an antiferromagnet in 82 of 96, made strong magnets' net moments 14% too large on average, and gave moments to 13 of 22 that have no magnetic order. Its competing phases and elements may have used any of our builds. Put on one zero, their energies agreed within 0.13 meV per atom in nine of ten, but about one magnetic run in fifty ended in another state."}, "notes": ["The moments are spins alone, and a site's is that within a sphere whose radius is about 0.4 of its atom's shortest bond.", "A label such as V1 counts that element's sites, in the structure's order.", "Plain r²SCAN's moments in the antiferromagnetic metals that we tested were about right where the measured ones are large, but 1 to 2 μB too high where those are about 2 μB or less. Plain r²SCAN also gives moments, small or large, to many metals that have no magnetic order."], "structure": {"cell": {"a": 3.044, "b": 9.905, "c": 10.394}, "sites": [["V", "4a", 0, 0, 0], ["V", "4c", 0, 0.4099, 0.25], ["V", "8f", 0, 0.2565, 0.605], ["Ga", "4c", 0, 0.1077, 0.25], ["C", "8f", 0, 0.3655, 0.0595]], "relaxed_in": "r²SCAN", "starting_structure": "a calculated one from the Alexandria database"}, "values": {"magnetic_order": "antiferromagnetic", "kind_of_order_is_decided_in_this_method": false, "net_moment_μB_per_formula_unit": 0.0, "site_moments_μB": {"V1": [0.28, -0.28]}}, "ground_state": {"method": "r²SCAN", "program": "dft", "energy_above_hull_meV_per_atom": 51}, "notes_on_the_results": {"notes": ["The magnetic order is undecided, since the lowest states are too close to rank with confidence. The values are for one of them. Spins are parallel out to 3.04 Å, and opposed in all of the V1–V1 pairs at 5.18 Å and in all at 5.20 Å. The spins form alternating (011) layers, 3.6 Å apart. Only some starts reach its moments, and DFT often gives such a metal moments that the real one lacks, so this one's may not be real.", "This is the lowest state found from 11 collinear starts. With the two compared states relaxed and with the full k-points, this state lies 2.0 meV per magnetic atom below the state without moments. The atoms that count as magnetic here are 1/4 of the V."]}}